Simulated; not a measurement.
{"step": "cyclo[C(CHCH)CCCHCHCH]* + O* → cyclo[C(CHC)CCCHCHCH]* + OH*", "face": "Mo(321)", "about": "Part of a network of reactions for the thermal atomic layer deposition of Mo on itself. The slab was cut from the crystal at rev-vdW-DF2's lattice (a = 3.149 Å), and is 8.2 Å thick, with its lowest 45% of atoms held. It has narrow (110) terraces, between close-packed steps. In rev-vdW-DF2's tests of this slab with Cl, CO and an adatom, a finer k-mesh than the energies' moved an energy of adsorption by up to 0.02 eV (0.9%), a wider cell (where the site was the same) by 0.010 eV (0.5%), and more held layers by 0.007 eV (0.4%), where the percentages are of those energies' mean size.", "method": "Plane-wave PAW DFT in our DFT code. rev-vdW-DF2 made the structures and vibrations, from starts that learned potentials proposed, and r²SCAN+rVV10, optB88-vdW and RPBE are single points on those structures. optB88-vdW is close kin to rev-vdW-DF2, so their agreement shows little, and RPBE has no dispersion, so it binds large fragments too weakly. A star marks what is adsorbed. Each fragment is alone in its cell on a clean face, where a film that grows is crowded and rough. Energies are electronic, with no zero-point energy unless they say so. The slab is Mo66, with its lowest 30 atoms held, in a cell of 1.11 nm² by 25 Å, with a dipole correction. Its k-mesh is 2×2 shifted for structures and 3×3 for energies, which are extrapolated from a Gaussian smearing of 0.2 eV. Each energy had a search for lower electronic states. rev-vdW-DF2's also tested for a magnet, and the other methods have spin only where it found one. Wavenumbers are with the slab held still, so by the reduced mass the stretch of a bond to one of its atoms is too low, by up to about half where that atom is much the lighter. Reactants and products are each at their lowest found, and apart, from runs that aren't among those timed here. Atoms count as bonded within 1.22 times the sum of their covalent radii plus 0.1 Å, and hollows of different stacking aren't told apart.", "search": "The learned potential PET-MAD began 18 scans and 40 guesses with the bonds half made, and refined the lowest, which it also tried at 24 other places. Another learned potential climbed from 32 copies of the lowest tops. DFT tried 3 of the lowest paths, and a lower one may exist. Moves between sites and conformers are taken to be faster than the step. One calculator jumped between all these structures, which is the likely cause of any warning on its trajectory's energy.", "known_errors": ["Against 15 barriers of small molecules on Ru, Rh, Ir and NiAl, derived from measurements (three are those of functionals that match molecular beams, one of them RPBE), the mean absolute error was 0.41 eV (46% of the mean size) in rev-vdW-DF2, 0.50 (55%) in r²SCAN+rVV10, 0.35 (39%) in optB88-vdW and 0.16 (18%) in RPBE. On average rev-vdW-DF2 put the 7 from the gas 0.56 eV (77%) too low, the 5 splittings on the surface 0.29 eV (31%) too low and the 3 recombinations 0.28 eV (22%) too high. In rev-vdW-DF2, 29 differences between them of over 0.2 eV (0.87 on average) were 58% off, and 86% had the right sign. So rev-vdW-DF2 missed our pass mark (0.2 eV and 25%, with differences under 50% off and 85% right in sign). RPBE met it. Trends between faces are barely tested. No measured case had a halogen, a precursor or a large ligand, or was on Mo or a silicide.", "A random 162 steps were searched again on PET-MAD alone, about three times as hard and from another seed. In rev-vdW-DF2 its top was over 0.1 eV lower (about 14% of a typical barrier) in 24, and that much higher in 11. Only 10 of the lower ones were converged saddles that lead to the products, and those were at most 0.5 eV lower.", "As a test of the program alone, VASP made r²SCAN+rVV10 single points on the same structures for 1099 steps of smaller fragments without spin. Its barriers differed from our DFT code's by a mean 0.004 eV (0.6% of their mean size), and by at most 0.03."], "outcome": "The top is a saddle that was converged on DFT's forces, with a negative curvature along its mode. DFT relaxations from its two sides gave the structures before and after it. Those could stop at 0.05 eV/Å, so either may be a shelf and no true minimum.", "top_above_the_reactants_eV": {"rev-vdW-DF2": 1.07, "r²SCAN+rVV10": 1.14, "optB88-vdW": 1.12, "RPBE": 1.1, "range": "0.07 eV, 6% of their mean size (0.07 eV without RPBE)"}, "reaction_energy_eV": {"rev-vdW-DF2": 0.28, "r²SCAN+rVV10": 0.29, "optB88-vdW": 0.25, "RPBE": 0.13, "range": "0.16 eV, 67% of their mean size (0.04 eV without RPBE)", "signs": "agree"}, "rates": {"about": "By transition-state theory, at kT/h over the highest in free energy of the top and the two sides, with no tunnelling, diffusion or count of equivalent paths. Where two fragments meet, a constant is per site, and is to be multiplied by both coverages. The adsorbate's atoms vibrate harmonically on a rigid slab, with imaginary modes and those under 50 cm⁻¹ raised to that, which understates the entropy of what is loosely bound.", "°C": [200, 300, 400], "forward": {"rev-vdW-DF2_zero_point_change_to_the_top_eV": -0.11, "rev-vdW-DF2_prefactor_over_the_top_at_300_°C_per_s": "7.4e+12", "log10_rate_constant_per_s": {"rev-vdW-DF2": [2.5, 4.4, 5.7], "r²SCAN+rVV10": [1.9, 3.8, 5.2], "optB88-vdW": [2.0, 4.0, 5.3], "RPBE": [2.3, 4.2, 5.5], "range": [0.6, 0.6, 0.5], "range_without_RPBE": [0.6, 0.6, 0.5]}}, "backward": {"rev-vdW-DF2_zero_point_change_to_the_top_eV": -0.13, "rev-vdW-DF2_prefactor_over_the_top_at_300_°C_per_s": "2.7e+12", "log10_rate_constant_per_s": {"rev-vdW-DF2": [5.4, 6.6, 7.5], "r²SCAN+rVV10": [4.7, 6.1, 7.0], "optB88-vdW": [4.6, 6.0, 6.9], "RPBE": [3.5, 5.0, 6.1], "range": [1.9, 1.6, 1.4], "range_without_RPBE": [0.8, 0.6, 0.6]}}}, "in_rev-vdW-DF2": {"apart": {"cyclo[C(CHCH)CCCHCHCH]*": "C to 3 Mo (×3); H to 1 Mo; C to 1 Mo (×4); C to 2 Mo", "O*": "O to 3 Mo", "cyclo[C(CHC)CCCHCHCH]*": "C to 3 Mo (×2); C to 1 Mo (×5); C to 4 Mo", "OH*": "O to 2 Mo"}, "along_the_path": {"before": {"eV_against_the_top_on_the_structures_mesh": -0.99, "parting_C1–H2_Å": 1.16, "forming_H2–O14_Å": 2.41, "bonded": "C to 3 Mo (×3); H to 1 Mo; C to 1 Mo (×4); C to 2 Mo; O to 3 Mo"}, "top": {"eV_against_the_top_on_the_structures_mesh": 0.0, "parting_C1–H2_Å": 1.52, "forming_H2–O14_Å": 1.25, "bonded": "C to 3 Mo (×3); H to 1 Mo; C to 1 Mo (×5); O to 3 Mo"}, "after": {"eV_against_the_top_on_the_structures_mesh": -0.82, "parting_C1–H2_Å": 3.7, "forming_H2–O14_Å": 0.97, "bonded": "C to 3 Mo (×2); C to 1 Mo (×5); C to 4 Mo; O to 2 Mo"}}, "at_the_top": {"bonds_to_the_slab_Å": {"C1–Mo(s)": [2.12, 2.13, 2.26], "H2–Mo(s)": [2.0], "C3–Mo(s)": [2.59], "C5–Mo(s)": [2.35], "C6–Mo(s)": [2.24, 2.25, 2.42], "C7–Mo(s)": [2.17, 2.29, 2.46], "C8–Mo(s)": [2.3], "C10–Mo(s)": [2.37], "C12–Mo(s)": [2.43], "O14–Mo(s)": [2.1, 2.11, 2.28]}, "own_bonds_Å": {"C1–C3": 1.45, "C3–C5": 1.44, "C5–C6": 1.48, "C6–C7": 1.48, "C7–C8": 1.46, "C8–C10": 1.42, "C5–C12": 1.45, "C10–C12": 1.44, "H2–O14": 1.25}, "bader_charge_e": -3.24, "bader_charges_e": {"C1": -0.87, "C3": -0.15, "C5": -0.1, "C6": -0.53, "C7": -0.54, "C8": -0.15, "C10": -0.14, "C12": -0.2, "O14": -1.12}, "work_function_eV": {"clean": 4.45, "with_it": 4.08}, "d_band_centre_of_the_bonded_atoms_when_clean_eV": -0.19, "largest_move_of_a_slab_atom_Å": 0.16, "wavenumbers_cm-1": "1458i 136 212 223 253 270 286 296 327 358 408 444 456 482 497 526 587 615 624 724 738 765 785 823 825 896 968 989 1078 1104 1151 1160 1229 1279 1310 1386 1398 1450 2989 2991 3018 3086", "structure_Å": "C1 0.00 0.00 0.45; H2 0.47 1.27 1.15; C3 -0.47 -1.08 1.30; H4 -1.24 -0.91 2.06; C5 0.43 -2.20 1.40; C6 1.59 -2.18 0.50; C7 2.41 -3.41 0.48; C8 2.36 -4.37 1.57; H9 3.25 -4.94 1.85; C10 1.15 -4.44 2.31; H11 1.01 -5.18 3.10; C12 0.13 -3.45 2.09; H13 -0.75 -3.49 2.73; O14 1.01 2.40 1.16; Mo(s) -1.15 -0.65 -1.39; Mo(s) 1.80 -0.26 -0.65; Mo(s) -0.24 1.80 -0.64; Mo(s) -1.20 -3.24 0.06; Mo(s) 0.79 -2.63 -1.56; Mo(s) 3.74 -2.08 -0.61; Mo(s) 2.85 -4.46 -1.50; Mo(s) 0.79 -5.23 0.11; Mo(s) 0.72 4.18 0.07; Mo(s) 2.77 2.12 0.04"}}, "run_times": ["a search for a fragment's poses with the learned potential PET-MAD (79 atoms): 789 s on 16 vCPUs (Intel Xeon).", "a search for a step's saddles with the learned potential PET-MAD (80 atoms): 1,836 s on 16 vCPUs (Intel Xeon).", "rev-vdW-DF2 search for a saddle and its ends in our DFT code, with the learned potential PET-MAD choosing the steps, 2 runs (80 atoms): 545 to 642 s each on 16 vCPUs (AMD EPYC).", "rev-vdW-DF2 relaxation of a slab in our DFT code (66 atoms): 29 s on 16 vCPUs (AMD EPYC).", "rev-vdW-DF2 single point on a slab in our DFT code, with a search for lower electronic states, 3 runs (66 to 80 atoms): 16 to 513 s each on 16 vCPUs (AMD EPYC).", "r²SCAN+rVV10 single point on a slab in our DFT code, with a search for lower electronic states, 2 runs (66 to 80 atoms): 117 to 411 s each on 16 vCPUs (AMD EPYC, Intel Xeon).", "optB88-vdW single point on a slab in our DFT code, with a search for lower electronic states, 2 runs (66 to 80 atoms): 36 to 62 s each on 16 vCPUs (AMD EPYC).", "RPBE single point on a slab in our DFT code, with a search for lower electronic states, 2 runs (66 to 80 atoms): 34 to 57 s each on 16 vCPUs (AMD EPYC, Intel Xeon).", "searches for saddles and their ends with a learned potential, and not DFT (80 atoms): 27 s on one shared H100.", "rev-vdW-DF2 force constants of an adsorbate by finite differences in our DFT code, 3 runs (80 atoms): 437 to 951 s each on 16 vCPUs (AMD EPYC, Intel Xeon)."]}